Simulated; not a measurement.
{"formula": "KCa2MnCl8", "space_group": "P2/m", "property": "effective masses", "method": {"name": "r²SCAN+U+rVV10 without spin–orbit coupling or phonons, as the bare bands' conductivity masses, averaged over each edge's carriers at 300 K", "program": "The DFT code and BoltzTraP2 26.3.1"}, "notes": ["A carrier's mass is the harmonic mean over directions.", "The distance to the next band is the least at one k-point, among the states within 0.1 eV of the edge.", "The moments are held in their order, which a real crystal may have lost at 300 K. Another order, even of nearly the same energy, can halve or double a heavy mass.", "Values are capped at 50 mₑ. A heavier mass is only rough, and the interpolation's noise can make it far too light.", "These masses can depend strongly on the U, and with the same U two codes differed by a quarter in one of our tests. Real carriers in such a crystal may hop as small polarons, which are left out.", "The remaining notes are on the crystal's structure and ground state.", "In our tests on five chlorides and bromides, the gap in r²SCAN with a U was up to 1.5 eV too narrow.", "r²SCAN+U+rVV10 can choose the wrong magnetic order, or give one to a crystal that really has none."], "caution": "Some of these results are doubtful; see the notes after them.", "values": {"electron_mass_mₑ": 27, "electron_masses_by_direction_mₑ": {"at 20° from the normal to the bc plane": 17, "along b": 28, "at 20° from c": "over 50"}, "electron_density_of_states_mass_mₑ": 9.5, "effective_density_of_conduction_states_at_300_K_per_cm3": 7.3e+20, "distance_to_the_next_conduction_band_of_its_spin_eV": 2.54, "hole_mass_mₑ": 11, "hole_masses_by_direction_mₑ": {"at 17° from [101]": 5.6, "at 13° from [10−1]": 13, "along b": "over 50"}, "hole_density_of_states_mass_mₑ": 10, "effective_density_of_valence_states_at_300_K_per_cm3": 7.9e+20, "distance_to_the_next_valence_band_of_its_spin_eV": 0.0}, "structure": {"cell": {"a": 6.036, "b": 8.256, "c": 6.492, "beta": 92.49}, "sites": [["K", "1a", 0, 0, 0], ["Ca", "2l", 0.5, 0.2597, 0.5], ["Mn", "1b", 0, 0.5, 0], ["Cl", "2m", 0.2784, 0, 0.6412], ["Cl", "2n", 0.2479, 0.5, 0.6641], ["Cl", "4o", 0.2318, 0.3031, 0.1408]], "relaxed_in": "r²SCAN+U+rVV10 (U = 1.7 eV on Mn)", "starting_structure": "a calculated one from the Alexandria database"}, "ground_state": {"method": "r²SCAN+U+rVV10", "program": "dft", "energy_above_hull_meV_per_atom": 80, "magnetic_order": "antiferromagnetic"}, "notes_on_the_results": {"notes": ["Electrons: 16.7 mₑ at 20° from the normal to the bc plane, 27.6 along b and 60 at 20° from c, with a harmonic mean of 26.7. Their density-of-states mass, with all bands and valleys, is 9.48 mₑ. At the edge's own wavevector, the next band of its spin lies 2.62 eV higher. Among the states within 0.1 eV of the edge, that vertical distance falls to about 2.54 eV.", "Holes: 5.56 mₑ at 17° from [101], 12.6 at 13° from [10−1] and 86 along b, with a harmonic mean of 11.1. Their density-of-states mass, with all bands and valleys, is 10.0 mₑ. At the edge's own wavevector, the next band of its spin lies 0.07 eV lower. Among the states within 0.1 eV of the edge, that vertical distance falls to zero.", "The gap of these bands, 1.03 eV, is well under HSE06's, 2.10, but HSE06 can overstate the gaps of such compounds, so either may be the nearer.", "The magnetic cell is twice as large as the crystal's primitive cell. That folds the bands, so the next band can be the same one, brought from another wavevector."], "on_the_method": {"known_error": "We have no test on magnets or on bands as narrow as its electrons' and holes', whose masses depend strongly on the functional and the U, and whose real carriers often hop as small polarons."}}, "run_times": {"this_property": ["r²SCAN+U+rVV10 single point with band energies, 5 runs (24 atoms, 63 k-points, spin-polarised): from 33 s (bands at 45 k-points) to 3.3 min (bands at 320 k-points) on 16 vCPUs (Intel Xeon), summing to 9.4 min.", "BoltzTraP2, band interpolation and Boltzmann transport (24 atoms, 20 bands, 228 irreducible k-points): 6 s on 4 vCPUs (AMD EPYC).", "Together these used 2.5 vCPU-hours."]}}